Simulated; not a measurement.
{"material": "amorphous SiO₂/largely crystalline HfO₂ with an oxide layer of 75% B and 25% Sm", "family": "dipole layers between amorphous silica and largely crystalline hafnia", "design": {"dopant": "Sm", "codopant": "B", "share": 75}, "added_cations_1e14_per_cm2": {"B": 5.44, "Sm": 1.81}, "method": "Learned potentials made this structure. NEP89 quenched the two films, and PET-MAD relaxed them, and then, with every mass set to 25 u, melted the middle of the stack at 5000 K, held it at 3200 K for 4.5 ps, cooled it to 1400 K in 9 ps and then to 100 K, and relaxed it. r²SCAN in our DFT code at 500 eV (PAW, Γ point, dipole correction) then relaxed it for up to 12 steps, towards 0.12 eV/Å. Atoms tagged 0 stayed where the potentials put them, and those tagged 2 moved as one body. The undoped stacks' and crystalline oxides' values were calculated beforehand in our DFT code, with the same PAW files. A threshold shift is the vacuum step of a blank, which is the same stack with a layer of HfO₂, less this stack's. The learned potential is poor for open 4f shells, so it melted Y in place of Sm, and only the DFT relaxation tells the two apart. There Sm is trivalent, with its 4f electrons held in the core, so their levels are left out of the gap.", "check_against_measurements": "This method missed its check: for six elements, differences between mean shifts were 0.32 V off, where 0.25 was allowed and predicting no change gives 0.44. That supports a large change's direction, and not its size. The other quantities are unchecked. No measured shift was compared for B. No measured shift was compared for Sm.", "limits": "There is no silicon channel, gate metal or fixed charge, and the layer was put at the interface by hand. The potentials have no explicit long-range electrostatics. PET-MAD's energies favour large dipoles more than r²SCAN's do, so it probably exaggerates differences between layers. The slab's free faces can set its gap. The melt's height is fixed by an assumed volume for each oxide, which the added thickness mostly repeats.", "note": "This is one small glass. Its step scatters from glass to glass by 0.6 to 1.2 V, depending on the layer, so only the mean of many is a prediction. A state's shares are as our DFT code divides it among the atoms, and another division would give other shares.", "caution": "Some of these results are doubtful; see the notes after them.", "zero_of_the_shifts": "The blank only adds HfO₂ to HfO₂, which should shift nothing, yet its vacuum step lies 0.26 ± 0.05 V from that of the stack with no layer, for an unknown cause. So the zero of these shifts is unsure by about that much, and those from the blank were mostly more negative than the measured ones. This layer's mean shift is negative from the blank and positive from the stack with no layer, so the calculation doesn't show which way it moves a threshold.", "threshold_shift_of_all_cells_V": {"mean": -0.208, "standard_error": 0.078, "cells": 127, "mean_from_the_stack_with_no_layer": 0.052}, "r2SCAN": {"vacuum_step_hafnia_less_silica_eV": -1.341, "slab_gap_eV": 4.543, "highest_filled_state_shares": {"Si": 0.0, "O": 0.95, "Hf": 0.05, "B": 0.0, "Sm": 0.0}, "lowest_empty_state_shares": {"Si": 0.0, "O": 0.41, "Hf": 0.58, "B": 0.0, "Sm": 0.01}, "threshold_shift_V": -0.571, "largest_force_left_eV_per_angstrom": 0.081, "dopants": {"B": {"effective_coordination_number": 2.96, "oxygen_bond_angstrom": 1.368, "share_of_its_oxygens_on_Si": 0.38, "share_of_its_oxygens_on_Hf": 0.44}, "Sm": {"effective_coordination_number": 5.43, "oxygen_bond_angstrom": 2.298, "share_of_its_oxygens_on_Si": 0.25, "share_of_its_oxygens_on_Hf": 0.83}}, "Si_O_Si_bridges": 41, "oxygens_on_one_Si": 14, "O_O_bonds": 0}, "structure_from_the_learned_potentials": {"cell_angstrom": [10.5, 10.5, 29.0], "elements": "Si Si O O O O Si Si O Si Si Si O O Si O O O O O Si Si Si O Si Si O O Si Si O Si O O O O O Si Si O O O O O O O O O O O Si O Si O O O Si O O O Si O O O O O O O O Si Si O O O O O O O O Hf Hf O Hf Hf O O Hf O O Hf Hf O O O Hf O O O O O O O Hf O O Hf Hf Hf Hf O O Hf Hf O O O Hf Hf O O O O O O Hf O O Hf Hf O O O O Hf O O Hf O O O Hf O Hf O B O O O B B O O O B O Sm Sm B O O B O O O", "tags": "01010001011101111101010101100000111011110001101110110101101000011001101012222211222222211221121212121111111222211221222111212212121221111122111111111111111111111111", "positions_angstrom": [[0.085, 1.847, 6.355], [1.043, 8.145, 9.366], [5.733, 1.923, 9.018], [2.449, 1.807, 12.089], [9.48, 2.924, 5.724], [9.494, 8.159, 6.295], [8.336, 3.964, 6.351], [5.687, 7.785, 16.322], [6.788, 7.422, 6.066], [3.285, 3.103, 11.528], [6.947, 2.018, 10.105], [2.048, 8.444, 12.06], [6.843, 3.628, 5.776], [4.26, 6.2, 11.574], [4.754, 7.713, 11.31], [4.358, 8.689, 16.263], [6.19, 7.913, 11.989], [3.352, 5.573, 13.992], [8.656, 5.58, 6.247], [8.656, 7.552, 13.123], [0.212, 9.227, 6.646], [8.564, 4.403, 10.933], [4.4, 2.756, 8.623], [7.22, 3.513, 10.716], [8.275, 7.118, 6.727], [8.78, 7.215, 9.793], [1.359, 8.992, 10.705], [4.267, 8.167, 5.284], [3.259, 9.254, 6.034], [3.869, 7.798, 8.402], [1.657, 8.867, 5.923], [5.261, 3.991, 6.038], [8.033, 5.328, 14.81], [8.19, 5.89, 10.477], [6.121, 8.259, 17.822], [4.216, 2.88, 5.412], [1.806, 6.855, 12.161], [7.051, 0.851, 12.927], [4.79, 2.519, 13.892], [3.595, 3.114, 9.956], [1.594, 2.156, 5.806], [10.28, 0.24, 6.159], [2.362, 7.375, 8.83], [4.805, 7.994, 9.71], [1.354, 9.068, 13.358], [8.092, 7.309, 8.348], [8.348, 1.558, 9.408], [3.657, 8.728, 11.993], [4.677, 3.142, 12.392], [3.715, 9.208, 7.605], [9.354, 4.693, 14.0], [8.384, 8.501, 10.701], [5.203, 6.975, 5.963], [0.064, 5.736, 14.364], [8.313, 3.641, 7.932], [7.593, 9.849, 12.979], [7.699, 8.447, 12.178], [0.012, 2.103, 7.957], [10.381, 7.059, 9.639], [4.516, 6.73, 7.403], [3.172, 1.799, 6.083], [5.078, 5.465, 5.338], [3.427, 1.845, 7.694], [9.063, 4.518, 12.452], [9.758, 3.702, 10.058], [3.462, 0.288, 5.527], [4.916, 3.97, 7.65], [8.287, 1.744, 13.496], [6.643, 1.086, 11.38], [9.313, 2.744, 8.825], [2.957, 5.752, 12.474], [0.502, 9.185, 8.265], [5.543, 3.836, 17.76], [4.327, 4.252, 21.903], [1.851, 2.497, 23.661], [4.66, 6.002, 23.715], [9.91, 2.495, 23.715], [1.851, 6.0, 23.662], [9.711, 3.239, 14.618], [9.45, 5.842, 18.448], [3.217, 9.499, 22.188], [7.1, 9.501, 23.659], [5.805, 7.748, 23.289], [0.553, 4.244, 23.29], [4.327, 0.75, 21.904], [1.799, 7.75, 21.702], [0.552, 7.746, 23.289], [5.49, 6.116, 19.539], [0.242, 0.935, 17.981], [0.556, 0.745, 23.291], [8.468, 9.498, 22.188], [1.348, 0.83, 13.961], [0.43, 9.489, 19.837], [9.58, 0.746, 21.903], [6.769, 4.267, 16.183], [7.05, 7.746, 21.702], [5.622, 2.492, 19.915], [1.851, 9.497, 23.661], [5.636, 9.485, 19.839], [7.101, 6.001, 23.662], [8.17, 2.666, 20.025], [2.962, 9.531, 19.984], [6.688, 4.215, 19.584], [5.554, 6.141, 16.243], [2.95, 2.481, 20.051], [4.332, 9.537, 18.203], [4.195, 2.356, 18.428], [3.216, 6.001, 22.188], [5.802, 0.748, 23.29], [4.659, 9.498, 23.715], [7.097, 2.497, 23.66], [8.72, 7.452, 15.065], [1.567, 0.724, 19.558], [9.91, 5.996, 23.713], [1.8, 4.248, 21.705], [2.863, 3.844, 17.871], [8.466, 2.495, 22.189], [8.467, 5.996, 22.188], [4.657, 2.502, 23.716], [1.08, 8.462, 17.584], [5.46, 0.755, 17.983], [0.439, 2.494, 19.934], [9.577, 4.244, 21.904], [0.079, 4.134, 18.084], [3.217, 2.501, 22.188], [7.049, 0.748, 21.704], [3.637, 7.473, 18.652], [5.802, 4.25, 23.291], [1.638, 4.164, 19.465], [7.047, 4.25, 21.705], [7.998, 4.368, 17.933], [1.8, 0.751, 21.703], [9.578, 7.747, 21.901], [1.661, 7.939, 19.531], [8.077, 5.902, 20.046], [6.963, 8.144, 15.387], [9.516, 2.444, 18.473], [2.986, 0.7, 18.082], [4.328, 7.75, 21.901], [9.91, 9.496, 23.715], [6.771, 0.716, 19.585], [0.61, 6.149, 19.549], [6.988, 7.844, 19.585], [9.96, 8.864, 15.894], [8.569, 2.441, 14.633], [2.373, 4.378, 11.843], [3.277, 2.083, 14.328], [8.152, 0.906, 18.138], [2.342, 1.585, 13.439], [4.151, 6.434, 19.381], [5.759, 1.222, 13.84], [8.543, 7.623, 18.232], [8.148, 9.523, 20.04], [0.441, 5.888, 15.728], [7.739, 2.591, 15.696], [9.455, 9.635, 18.167], [3.567, 5.073, 15.994], [1.46, 10.023, 14.309], [1.628, 5.862, 16.242], [1.679, 9.64, 15.604], [0.799, 8.921, 16.33], [5.217, 3.59, 15.033], [3.154, 5.744, 20.055], [9.815, 6.255, 16.468]]}, "structure_after_r2SCAN": {"cell_angstrom": [10.5, 10.5, 29.0], "elements": "Si Si O O O O Si Si O Si Si Si O O Si O O O O O Si Si Si O Si Si O O Si Si O Si O O O O O Si Si O O O O O O O O O O O Si O Si O O O Si O O O Si O O O O O O O O Si Si O O O O O O O O Hf Hf O Hf Hf O O Hf O O Hf Hf O O O Hf O O O O O O O Hf O O Hf Hf Hf Hf O O Hf Hf O O O Hf Hf O O O O O O Hf O O Hf Hf O O O O Hf O O Hf O O O Hf O Hf O B O O O B B O O O B O Sm Sm B O O B O O O", "tags": "01010001011101111101010101100000111011110001101110110101101000011001101012222211222222211221121212121111111222211221222111212212121221111122111111111111111111111111", "positions_angstrom": [[0.085, 1.847, 6.355], [1.033, 8.135, 9.365], [5.733, 1.923, 9.018], [2.344, 1.726, 12.047], [9.48, 2.924, 5.724], [9.494, 8.159, 6.295], [8.336, 3.964, 6.351], [5.54, 7.608, 16.4], [6.788, 7.422, 6.066], [3.18, 3.034, 11.498], [6.948, 1.974, 10.101], [1.994, 8.361, 12.087], [6.843, 3.628, 5.776], [4.134, 6.087, 11.584], [4.679, 7.584, 11.324], [4.132, 8.389, 16.317], [6.124, 7.714, 11.997], [3.177, 5.446, 14.013], [8.656, 5.58, 6.247], [8.523, 7.412, 13.181], [0.212, 9.227, 6.646], [8.546, 4.354, 10.951], [4.4, 2.756, 8.623], [7.209, 3.453, 10.753], [8.275, 7.118, 6.727], [8.764, 7.173, 9.798], [1.335, 8.948, 10.73], [4.267, 8.167, 5.284], [3.259, 9.254, 6.034], [3.869, 7.798, 8.402], [1.657, 8.867, 5.923], [5.261, 3.991, 6.038], [7.87, 5.127, 14.842], [8.19, 5.83, 10.46], [5.89, 8.126, 17.907], [4.216, 2.88, 5.412], [1.697, 6.78, 12.176], [6.96, 0.731, 12.901], [4.68, 2.411, 13.855], [3.558, 3.097, 9.942], [1.594, 2.156, 5.806], [10.28, 0.24, 6.159], [2.362, 7.375, 8.83], [4.771, 7.933, 9.738], [1.344, 8.977, 13.407], [8.092, 7.309, 8.348], [8.347, 1.546, 9.388], [3.608, 8.606, 12.032], [4.563, 3.072, 12.377], [3.715, 9.208, 7.605], [9.226, 4.56, 14.046], [8.333, 8.416, 10.754], [5.203, 6.975, 5.963], [-0.117, 5.634, 14.488], [8.313, 3.641, 7.932], [7.432, 9.71, 12.993], [7.602, 8.31, 12.203], [0.012, 2.103, 7.957], [10.366, 7.05, 9.631], [4.516, 6.73, 7.403], [3.172, 1.799, 6.083], [5.078, 5.465, 5.338], [3.427, 1.845, 7.694], [9.005, 4.46, 12.484], [9.752, 3.668, 10.084], [3.462, 0.288, 5.527], [4.916, 3.97, 7.65], [8.191, 1.597, 13.52], [6.639, 0.997, 11.343], [9.313, 2.744, 8.825], [2.825, 5.652, 12.483], [0.502, 9.185, 8.265], [5.293, 3.568, 17.772], [3.996, 4.004, 21.997], [1.519, 2.248, 23.754], [4.328, 5.753, 23.808], [9.578, 2.246, 23.809], [1.519, 5.751, 23.755], [9.604, 3.103, 14.629], [9.162, 5.588, 18.564], [2.885, 9.25, 22.282], [6.768, 9.252, 23.753], [5.473, 7.499, 23.383], [0.222, 3.995, 23.384], [3.996, 0.501, 21.998], [1.468, 7.501, 21.796], [0.221, 7.497, 23.383], [5.192, 5.857, 19.611], [-0.032, 0.75, 18.058], [0.224, 0.496, 23.384], [8.136, 9.249, 22.281], [1.226, 0.751, 13.933], [0.119, 9.233, 19.884], [9.248, 0.498, 21.996], [6.606, 4.048, 16.242], [6.718, 7.497, 21.796], [5.309, 2.257, 19.994], [1.519, 9.248, 23.754], [5.302, 9.232, 19.936], [6.77, 5.752, 23.756], [7.861, 2.429, 20.133], [2.655, 9.284, 20.074], [6.398, 3.954, 19.664], [5.506, 5.956, 16.349], [2.645, 2.233, 20.135], [4.036, 9.291, 18.267], [3.905, 2.115, 18.506], [2.884, 5.752, 22.282], [5.471, 0.499, 23.384], [4.327, 9.249, 23.808], [6.766, 2.248, 23.753], [8.537, 7.232, 15.108], [1.262, 0.484, 19.639], [9.579, 5.747, 23.806], [1.468, 4.0, 21.798], [2.596, 3.621, 17.98], [8.135, 2.246, 22.282], [8.135, 5.747, 22.281], [4.325, 2.253, 23.81], [0.957, 8.34, 17.622], [5.166, 0.5, 18.068], [0.132, 2.254, 20.045], [9.246, 3.995, 21.998], [-0.184, 3.897, 18.185], [2.885, 2.252, 22.281], [6.718, 0.499, 21.797], [3.37, 7.22, 18.724], [5.47, 4.001, 23.385], [1.356, 3.92, 19.555], [6.716, 4.001, 21.798], [7.748, 4.096, 18.039], [1.468, 0.502, 21.797], [9.246, 7.498, 21.994], [1.372, 7.71, 19.601], [7.773, 5.639, 20.148], [6.826, 8.02, 15.495], [9.223, 2.224, 18.583], [2.697, 0.462, 18.178], [3.997, 7.501, 21.995], [9.578, 9.247, 23.808], [6.455, 0.46, 19.677], [0.318, 5.931, 19.634], [6.684, 7.598, 19.68], [9.83, 8.596, 15.905], [8.47, 2.293, 14.655], [2.244, 4.288, 11.829], [3.173, 1.963, 14.29], [7.833, 0.714, 18.238], [2.23, 1.487, 13.395], [3.859, 6.182, 19.466], [5.644, 1.114, 13.772], [8.22, 7.33, 18.322], [7.825, 9.276, 20.121], [0.221, 5.742, 15.873], [7.664, 2.418, 15.742], [9.138, 9.396, 18.139], [3.396, 4.949, 16.095], [1.334, 9.954, 14.337], [1.407, 5.758, 16.392], [1.448, 9.608, 15.655], [0.652, 8.78, 16.366], [5.12, 3.451, 15.013], [2.851, 5.514, 20.146], [9.567, 6.029, 16.597]]}, "notes_on_the_results": {"known_limit": "Where our DFT code holds a lanthanide's 4f shell in the core, it uses pslibrary's PAW files with an added f projector. That projector was set by agreement with VASP, so a repeat in VASP isn't wholly independent. "}, "run_times": ["melt and quench of 2 cells with the learned potential PET-MAD, 64 runs (164 atoms): 2,184 to 7,458 s each on 4 vCPUs (AMD EPYC, Intel Xeon).", "r²SCAN relaxation in our DFT code, 128 runs (164 atoms): 127 to 865 s each on 16 vCPUs (AMD EPYC, Intel Xeon).", "HSE06 single point in our DFT code, 4 runs (164 atoms): 640 to 742 s each on 16 vCPUs (AMD EPYC, Intel Xeon)."]}